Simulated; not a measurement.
{"formula": "LaZrTaIr2", "space_group": "I-4m2", "property": "orbital make-up of the electronic states", "method": {"name": "r²SCAN, with Löwdin's projections of the states", "program": "our DFT code", "known_error": "In our tests on 61 crystals, our DFT code and VASP agreed within 0.05 eV on a centre and 1 point on a share nine times in ten, but another choice of orbitals often changes a share by 10 to 60% of itself, and typically moves a centre by 0.1 eV, or by 0.3 for an early metal's d and 0.7 for a metal's p."}, "notes": ["Our DFT code projects the states on free atoms' orbitals, made orthogonal by Löwdin's method, and our own script averages over energy, so counts and shares are approximate.", "A shell's centre is the mean energy of the middle 80% of its filled states, over all its element's atoms, and its marks are the means around their 10% and 90% points. Its count includes its share of the bonds, so a formally empty shell has one too.", "Energies are from the Fermi level, and states are counted down to −12 eV, or −17 for La 5d, Zr 4d and Ta 5d. A shell may have gaps between its marks, so its centre is a mean and needn't be a level. Weight in a distant band can pull a mark far out, and the centre too.", "Densities of states are of both spins, and are converged to about 5%, except beside narrow peaks and in dips. Those at the Fermi level are averaged over about 0.1 eV, so beside a steep edge they take in its tail.", "The rest of the states lies in shells that aren't named, such as most elements' outer s, or in no orbital, as between the atoms. Most metals' empty p shells aren't projected on, so their neighbours' counts and shares take in part of that weight.", "The d shell of La is wide enough to take in part of the neighbours' states, so its weight in the filled states and at the Fermi level can be too high.", "The f shell of La is empty in the free atom, so its count is mixed in from other states, and its weight in the filled states and at the Fermi level depends much on the projection.", "These states are calculated without spin–orbit coupling, which would split Ir 5d and Ta 5d."], "structure": {"cell": {"a": 4.524, "c": 10.712}, "sites": [["La", "2a", 0, 0, 0], ["Zr", "2c", 0, 0.5, 0.25], ["Ta", "2d", 0, 0.5, 0.75], ["Ir", "4e", 0, 0, 0.3756]], "relaxed_in": "r²SCAN", "starting_structure": "a calculated one from the Alexandria database"}, "values": {"filled_shells": {"La 5d": {"electrons_per_atom": 2.2, "centre_eV": -2.27, "lower_mark_eV": -4.9, "upper_mark_eV": -0.3}, "La 4f": {"electrons_per_atom": 0.2, "centre_eV": -2.03, "lower_mark_eV": -4.1, "upper_mark_eV": -0.3}, "Zr 4d": {"electrons_per_atom": 3.1, "centre_eV": -2.73, "lower_mark_eV": -4.6, "upper_mark_eV": -0.5}, "Ta 5d": {"electrons_per_atom": 3.9, "centre_eV": -2.59, "lower_mark_eV": -4.5, "upper_mark_eV": -0.5}, "Ir 5d": {"electrons_per_atom": 7.9, "centre_eV": -3.4, "lower_mark_eV": -4.4, "upper_mark_eV": -1.9}}, "states_at_the_fermi_level_per_eV_per_atom": 0.55, "mean_states_per_eV_per_atom_in_ranges_from_the_fermi_level": {"−1.5 to 0 eV": 0.68, "−0.3 to 0 eV": 0.53, "0 to 0.3 eV": 0.63, "0 to 1.5 eV": 0.83}, "shares_at_the_fermi_level_percent": {"La 5d": 28, "Ta 5d": 21, "Zr 4d": 18, "Ir 5d": 13, "La 4f": 2, "the rest": 17}, "states_at_the_fermi_level_per_eV_per_atom_of_its_element": {"La 5d": 0.76, "La 4f": 0.066, "Zr 4d": 0.49, "Ta 5d": 0.59, "Ir 5d": 0.18}}, "ground_state": {"method": "r²SCAN", "program": "our DFT code", "energy_above_hull_meV_per_atom": 7, "magnetic_order": "none"}, "notes_on_the_results": {"notes": ["Within 1.5 eV of the Fermi level the density of states, per eV and atom and averaged over about 0.1 eV, is highest (1.65) at the upper end of that range. Within 1.5 eV of the Fermi level it is lowest (0.45) at −1.00 eV."]}, "run_times": {"this_property": ["Our DFT code, r²SCAN single point with density of states (5 atoms, 9×9×9 k-mesh, 16×16×16 k-mesh for the density of states): 74 s on 4 vCPUs (AMD EPYC)."]}}